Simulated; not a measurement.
{"formula": "K(IF5)2(HF2)", "space_group": "I4/mcm", "property": "pair of antisites", "of": {"defect": "F and I on each other's sites", "charge": 0}, "method": {"name": "r²SCAN supercell, relaxed in a fixed cell", "program": "dft", "known_error": "It wasn't checked against measurement; in our tests larger cells changed it by up to 0.52 eV, and may change it by more where the two atoms aren't neighbours or leave their sites."}, "notes": ["Two nearby atoms of unlike elements, from among F and I, were exchanged in a supercell of 128 atoms that repeats every 13.9 Å, and all atoms were relaxed in the fixed cell.", "Only the neutral defect was calculated, though in a crystal with a gap a charged one may cost less.", "An element's sites are numbered in the order in which the structure lists them.", "The values leave out spin–orbit coupling.", "The remaining notes are on the crystal's structure and ground state.", "The gap of a halide in r²SCAN is typically 25 to 35% too narrow, by our tests.", "With spin–orbit coupling a gap in r²SCAN is usually too narrow, so it needn't be nearer the real one than the gap without."], "values": {"energy_to_exchange_two_nearby_atoms_eV": 0.89}, "structure": {"cell": {"a": 9.812, "c": 10.586}, "sites": [["K", "4a", 0, 0, 0.25], ["H", "4b", 0, 0.5, 0.25], ["I", "8h", 0.157, 0.657, 0], ["F", "8g", 0, 0.5, 0.1422], ["F", "8h", 0.2907, 0.7907, 0], ["F", "32m", 0.0834, 0.2215, 0.3749]], "relaxed_in": "r²SCAN", "starting_structure": "a measured one from the Crystallography Open Database"}, "ground_state": {"method": "r²SCAN", "program": "dft", "energy_above_hull_meV_per_atom": 0, "magnetic_order": "none"}, "notes_on_the_results": {"notes": ["The cheapest pair that stays exchanged is F2–I (1.86 Å), whose exchange takes 0.89 eV.", "The mean distance to the atoms that were nearest to each site goes from 1.86 to 1.81 Å with I on F2's site (1 F) and from 1.91 to 2.30 Å with F on I's site (1 I and 4 F, which end at 1.81 to 2.42 Å). Those atoms are each site's nearest before the swap, and needn't be so afterwards. The distances that shorten by 0.4 Å or more, to under 3.6 Å, are 4 F–I from 2.43 to 1.90 Å and 4 F–F from 3.28 to 2.85 Å. In all, 1 F and 1 I move by 0.7 Å.", "The crystal's gap in r²SCAN is 5.36 eV, and the swap leaves no level deep in it, and no free electrons or holes. Its filled levels lie up to about 0.2 eV above the valence band.", "A learned potential (PET-OMat) finds the crystal itself ready to distort, which may be its own error, so DFT started from the undistorted crystal. Other minima weren't looked for, and one may be lower. Also relaxed: F3–I (4.76 Å), 5.08 eV higher; F3–I (5.06 Å), 5.66 eV higher; F3–I (4.43 Å), 5.86 eV higher; F3–I (4.69 Å), 6.58 eV higher; F3–I (4.77 Å), 6.79 eV higher; F1–I (4.37 Å), 7.74 eV higher. F3–I (1.92 Å), F1–I (2.65 Å) and F1–I (4.99 Å) don't count, since on relaxing one of the two atoms goes back to its own site, or to another site of its element, or a like atom takes the site that it left. F3–I (4.76 Å), which is much dearer, fails a check, so its own energy is unsure. Of the 71 atoms over 5.0 Å away, it moves 7 by more than the 0.5 Å that is allowed. The largest such move is F's 1.06 Å, so the supercell may be too small for it, or the crystal unstable. The relaxation kept any symmetry that the pair has, which may be all that stops its atoms from going back."]}, "run_times": {"this_property": ["The learned potential PET-OMat, relaxations of a supercell with an antisite pair, 2 runs (128 atoms): 3.5 min (3 defect positions) and 5.2 min (7 defect positions) on 16 vCPUs (AMD EPYC).", "r²SCAN relaxation in a fixed cell, 13 runs (128 atoms, 4 k-points): from 61 s (9 steps) to 7.2 min (55 steps) on 16 vCPUs (AMD EPYC), summing to 54 min.", "r²SCAN single point, 24 runs (128 atoms): from 32 s (2×2×2 k-mesh) to 1.8 min (4 k-points, spin-polarised) on 16 vCPUs (AMD EPYC), summing to 23 min.", "r²SCAN single point, 2 runs (32 atoms): 11 s (16 k-points) and 12 s (32 k-points) on 4 vCPUs (AMD EPYC).", "r²SCAN relaxation in a fixed cell, unconverged, 2 runs (128 atoms, 4 k-points): 8.6 min (61 steps) and 9.6 min (62 steps) on 16 vCPUs (AMD EPYC).", "Together these used 27 vCPU-hours.", "Its runs, timed or not, include those on the perfect crystal."]}}